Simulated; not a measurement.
{"formula": "CaCrF6", "space_group": "R-3", "property": "refractive index and optical absorption", "method": {"name": "r²SCAN+U by independent particles, moved to HSE06's gap, without excitons, local fields, phonons or spin–orbit coupling", "program": "dft", "known_error": "We have no test on magnets, and in our tests on 54 other crystals with direct gaps over 1.2 eV, it missed the refractive index measured below the gap by 3% on average."}, "notes": ["The onsets share the error of HSE06's gap. In our tests on 44 magnetic insulators of 3d metals, HSE06 missed the measured gap, mostly an edge of absorption, by 0.7 eV on average, and was usually too wide.", "Coordinates of k are in the reciprocal axes of the conventional cell.", "The remaining notes are on the crystal's structure and ground state.", "In our tests on five chlorides and bromides, the gap in r²SCAN with a U was up to 1.5 eV too narrow. We have tested no fluoride, whose gap may be several eV too narrow.", "r²SCAN+U can choose the wrong magnetic order, or give one to a crystal that really has none."], "caution": "Some of these results are doubtful; see the notes after them.", "structure": {"cell": {"a": 5.271, "c": 14.246}, "sites": [["Ca", "3a", 0, 0, 0], ["Cr", "3b", 0, 0, 0.5], ["F", "18f", -0.0187, 0.2721, 0.4255]], "relaxed_in": "r²SCAN+U (U = 1 eV on Cr)", "starting_structure": "a measured one from the Crystallography Open Database"}, "values": {"refractive_index_at_long_wavelengths": 1.54, "electronic_permittivity": 2.36, "refractive_index_at_589_nm": 1.56, "birefringence_at_long_wavelengths": 0.004, "birefringence_at_589_nm": 0.004, "abbe_number": 30, "onset_of_direct_absorption_at_1_per_μm_eV": 3.35, "onset_above_band_gap_eV": 0.13, "onset_of_direct_absorption_at_10_per_μm_eV": 5.26, "direct_absorption_at_589_nm_per_μm": 0, "efficiency_of_an_ideal_solar_cell_0.5_μm_thick_by_direct_absorption_percent": 1.0}, "ground_state": {"method": "r²SCAN+U", "program": "dft", "energy_above_hull_meV_per_atom": 0, "magnetic_order": "ferromagnetic", "kind_of_order_is_decided_in_this_method": false}, "notes_on_the_results": {"notes": ["Every transition is moved up by 2.09 eV, which makes the least direct gap 3.35 eV, as in HSE06. The band gap in HSE06 is 3.22 eV, and without phonons nothing is absorbed between the two.", "The transition across r²SCAN+U's least direct gap, at the zone-boundary point k = (0.5, 0, 0.5), is forbidden or nearly so: its Kane energy 2|p|²/m is under 0.01 eV. No transition at that point up to 3.0 eV higher has a mean Kane energy of 1 eV.", "Up to 10 eV, the mean ε₂, smoothed, has peaks of 2.0 at 5.4 eV, 1.6 at 6.9 eV, 3.4 at 8.4 eV and 5.0 at 9.8 eV.", "The shift exceeds the gap that it corrects, so the strength of the absorption near the edge is uncertain. Where that absorption is strong, the index is uncertain too, even at long wavelengths. In a magnet one shift for all transitions is crude, and those within an ion's own shell, which colour many such crystals, are missing.", "The remaining notes are on the crystal's structure and ground state.", "The magnetic order is undecided, since the lowest states are too close to rank with confidence.", "The gap depends on the order: in r²SCAN+U and on the same k-points, another state, with opposed spins and no net moment, has a gap that is 0.10 eV wider."]}, "run_times": {"this_property": ["HSE06 single point (8 atoms, 4×4×4 k-mesh, spin-polarised): 18 s on 16 vCPUs (Intel Xeon).", "r²SCAN+U single point with independent-particle optics, 2 runs (8 atoms, 8×8×8 k-mesh, spin-polarised): 24 s (1 k-point for the optics, 22 empty bands) and 2.2 min (35 empty bands) on 16 vCPUs.", "Together these used 46 vCPU-minutes."]}}